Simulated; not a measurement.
{"formula": "LaFe3Al9", "space_group": "C2/m", "property": "Bader charges", "method": {"name": "r²SCAN, with Bader's analysis of the density", "program": "our DFT code", "known_error": "In our tests on over 100 crystals, our DFT code's and VASP's mean charges of an element differed by 0.01 e in the median, and by about 0.3 e at most, in perchlorates, where our DFT code's match a calculation with all the electrons."}, "notes": ["Sites are numbered by element in the order of the structure's list, and are given only where an element's atoms differ by 0.05 e or more.", "A Bader charge is not an oxidation state: in a salt it's usually smaller, and in an alloy it also counts how the atoms share the space.", "Our own script averages the atoms' charges, and gives any maximum of the density on a bond between two like atoms of a non-metal or metalloid to those atoms.", "Electrons between the atoms, as in an electride, count as an atom's unless the density has a maximum there.", "The remaining notes are on the crystal's structure and ground state.", "r²SCAN puts the magnetic metals Cr, Fe and Co too low in energy beside many of their compounds, so one that has been made can seem unstable, most of all where that element is among its competing phases.", "r²SCAN can give a metal moments that are too large, or that the real one lacks, and can choose the wrong order."], "caution": "The crystal's structure or ground state is in some doubt; see the notes after the results.", "structure": {"cell": {"a": 5.051, "b": 12.785, "c": 6.736, "beta": 110.8}, "sites": [["La", "2a", 0, 0, 0], ["Fe", "2d", 0, 0.5, 0.5], ["Fe", "4e", 0.25, 0.25, 0], ["Al", "2c", 0, 0, 0.5], ["Al", "8j", 0.0992, 0.3837, 0.2208], ["Al", "8j", 0.1742, 0.1783, 0.3414]], "relaxed_in": "r²SCAN", "starting_structure": "a guess, made by putting other elements into another crystal's structure, and relaxing or resizing it with learned potentials"}, "values": {"mean_charges_e": {"La": 1.25, "Fe": -1.71, "Al": 0.43}, "charges_of_unlike_sites_e": {"Fe1": -2.05, "Fe2": -1.53, "Al1": 0.34, "Al2": 0.47, "Al3": 0.41}, "mean_basin_volumes_Å3": {"La": 20.8, "Fe": 19.8, "Al": 13.7}}, "ground_state": {"method": "r²SCAN", "program": "our DFT code", "energy_above_hull_meV_per_atom": 18, "magnetic_order": "ferromagnetic", "kind_of_order_is_decided_in_this_method": false}, "notes_on_the_results": {"notes": ["The remaining notes are on the crystal's structure and ground state.", "The magnetic order is undecided, since the lowest states are too close to rank with confidence."]}, "run_times": {"this_property": ["Our DFT code, r²SCAN single point with Bader charges (13 atoms, 640 k-points, spin-polarised): 80 s on 16 vCPUs (AMD EPYC)."]}}